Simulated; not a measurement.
{"formula": "TaRhPt3", "space_group": "C2/c", "property": "plasma frequency and Fermi velocity", "method": {"name": "r²SCAN", "program": "The DFT code and BoltzTraP2 26.3.1", "known_error": "In our tests on 28 metals, its plasma frequencies missed the measured ones by 13% in the median and were mostly too high, most of all in the magnets Fe and FeSn, at 1.7 and 2.6 times the measured."}, "notes": ["BoltzTraP2 interpolated the bands from 9192 irreducible k-points. The sums over the Fermi surface are at 300 K, without spin–orbit coupling. The plasma frequency is Drude's, unscreened. All electrons are taken to have one mean free path λ, which isn't calculated. Correlations that make electrons heavier are left out."], "values": {"plasma_frequency_eV": 3.27, "rms_fermi_velocity_1e5_m_per_s": 2.47, "resistivity_times_mean_free_path_1e-16_ohm_m2": 13.1, "lowest_plasma_frequency_eV": 2.74, "highest_plasma_frequency_eV": 3.7, "resistivity_times_mean_free_path_along_best_axis_1e-16_ohm_m2": 10.7, "resistivity_times_mean_free_path_along_worst_axis_1e-16_ohm_m2": 16.6}, "structure": {"cell": {"a": 4.839, "b": 13.956, "c": 4.816, "beta": 110.33}, "sites": [["Ta", "4e", 0, 0.1511, 0.25], ["Rh", "4e", 0, 0.3481, 0.25], ["Pt", "4e", 0, 0.5522, 0.25], ["Pt", "4e", 0, 0.7476, 0.25], ["Pt", "4e", 0, 0.9466, 0.25]], "relaxed_in": "r²SCAN", "starting_structure": "a calculated one from the Alexandria database"}, "ground_state": {"method": "r²SCAN", "program": "dft", "energy_above_hull_meV_per_atom": 57, "magnetic_order": "none"}, "notes_on_the_results": {"notes": ["The plasma frequency is 3.70 eV at 2° from c, 3.31 at 2° from the normal to the bc plane and 2.74 along b, with a root mean square of 3.27. On their own k-mesh, these sums have 1.03 states per eV and atom at the Fermi level.", "The resistivity times λ is 10.7 × 10⁻¹⁶ Ω m² along c, 13.2 normal to the bc plane and 16.6 along b, with a harmonic mean of 13.1."]}, "run_times": {"this_property": ["r²SCAN single point with band energies, 20 runs (10 atoms, 336 k-points): from 11 s (bands at 154 k-points) to 42 s (bands at 821 k-points) on 16 vCPUs, summing to 7.2 min.", "BoltzTraP2, band interpolation and Boltzmann transport, 3 runs (10 atoms): from 3 s (8 bands, 154 irreducible k-points) to 8 s (8 bands, 1,086 irreducible k-points) on 4 vCPUs (Intel Xeon), summing to 15 s.", "BoltzTraP2, band interpolation and Boltzmann transport, 2 runs (10 atoms, 9 bands): 26 s (3,283 irreducible k-points) and 5.0 min (9,192 irreducible k-points) on 32 vCPUs.", "Together these used 4.8 vCPU-hours."]}}